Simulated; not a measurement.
{"formula": "MoRh2Pt", "space_group": "Amm2", "property": "optical response and colour of a metal", "method": {"name": "r²SCAN", "program": "dft", "known_error": "In our tests on 21 metals, its reflectance near 633 nm missed the measured one by 4 percentage points in the median, but by 19 to 28 in copper, TiN and AuAl₂, and in an earlier test by 38 in VN."}, "notes": ["The spectrum is that of independent particles, without local fields or spin–orbit coupling. The free electrons' damping isn't calculated, but taken as 0.1 eV. The transitions between bands are smeared by 0.1 eV, and their lifetimes, which would smooth peaks and dips, are left out.", "A reflectance is a flat surface's at normal incidence, and the colour is that of its mirror reflection in daylight. They and ε are means over polarisations. The film is free-standing and has that mean ε, and the sunlight is AM1.5G. The sphere is far smaller than the wavelength, and a value for a range is a mean over photon energy.", "The lowest plasmon is taken as the first energy at which ε₁ rises through zero with an ε₂ under 2, or under 5 if that zero is sharp. The strongest peak of energy loss can lie far higher. Over 8 eV ε₁ often grazes zero, so the plasmon can be many eV wide, and another zero could have counted. Its energy hasn't been tested against measurement."], "structure": {"cell": {"a": 4.39, "b": 5.489, "c": 9.567}, "sites": [["Mo", "2a", 0, 0, 0], ["Mo", "2b", 0.5, 0, 0.3394], ["Rh", "2a", 0, 0, 0.5008], ["Rh", "2b", 0.5, 0, 0.8382], ["Rh", "4d", 0, 0.25, 0.2566], ["Pt", "4e", 0.5, 0.2481, 0.0888]], "relaxed_in": "r²SCAN", "starting_structure": "a calculated one from the Open Quantum Materials Database"}, "values": {"unscreened_plasma_energy_of_free_electrons_eV": 3.44, "least_unscreened_plasma_energy_over_polarisations_eV": 3.17, "polarisation_of_plasmon_and_onset": "along b", "lowest_plasmon_eV": 9.91, "interband_onset_eV": null, "reflectance_percent": {"450 nm": 72, "550 nm": 66, "633 nm": 65, "650 nm": 65}, "permittivity_at_633_nm": {"ε1": 6.7, "ε2": 49}, "interband_ε2": {"0.5 eV": 110, "0.75 eV": 62, "1 eV": 53, "1.25 eV": 48, "1.5 eV": 48, "2 eV": 49, "3 eV": 32, "5 eV": 8.2}, "colour_CIELAB": {"L*": 85, "a*": 0, "b*": -4, "C*": 4}, "sunlight_absorbed_by_an_opaque_piece_percent": 33, "daylight_through_a_10_nm_film_percent": 7, "width_of_hyperbolic_range_eV": 0.0, "absorption_of_a_small_sphere_in_water_um2_per_um3": {"400 to 700 nm": 5.7, "700 to 1350 nm": 2.5}, "mean_interband_ε2_from_800_to_2500_nm": 58}, "ground_state": {"method": "r²SCAN", "program": "dft", "energy_above_hull_meV_per_atom": 29, "magnetic_order": "none"}, "notes_on_the_results": {"notes": ["The free electrons' plasma energy is 3.44 eV (3.2 along a, 3.6 along b and 3.5 along c). The plasmon is given for light polarised along b, where the crystal conducts best. That polarisation's ε₁ first rises through zero at 0.88 eV, but with an ε₂ of 65 that is too damped to count as a plasmon. The lowest zero that is sharp, or has little loss, is the plasmon at 9.91 eV.", "For light polarised along b, the ε₂ of the transitions between bands is already over 1 at 0.3 eV, the lowest energy that is looked at, so no onset is given. A clear window, in which it stays under 1 just above the plasmon, is looked for only where the plasmon lies under 5 eV.", "At 633 nm, depending on the polarisation, it reflects 69% along a, 63% along b and 63% along c, a contrast of 6 points.", "The absorption of a small sphere of it in water has no strong, clear peak between 0.5 and 5 eV, but rises to 47 μm² per μm³ by 5 eV. The sphere's plasmon needs ε₁ near −3.5 and a small ε₂.", "From 2.10 eV to 2.51 eV, ε₁ is negative for one polarisation and positive for another, and that is the widest of several such stretches. But to count as hyperbolic it has to be larger in size than ε₂ in both, and no such range is 0.05 eV wide. Within that stretch it comes nearest at 2.26 eV, where ε is −8.9 + 57i along a, 6.5 + 45i along b and 6.7 + 44i along c."]}, "run_times": {"this_property": ["r²SCAN single point with independent-particle optics (8 atoms, 504 k-points, 252-point k-mesh for the optics, 144 bands, k·p interpolation between the k-points): 3.4 min on 4 vCPUs (Intel Xeon)."]}}